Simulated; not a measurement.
{"material": "amorphous Si₆₂Al₂₇Ca₁₁ oxynitride with 37% N", "nominal_atomic_percent": {"Al": 10.88, "Ca": 4.43, "N": 22.09, "O": 37.61, "Si": 24.99}, "how_its_cells_were_made": "The learned potential PET-MAD-S 1.6 cooled 6 melts of about 101 atoms (starting temperature 3600 to 4200 K) at 79 to 93 K/ps, with its pressure corrected to DFT's, to 45% of their starting temperature, and then to 300 K in a few ps. VASP, in r²SCAN+rVV10 without spin, then relaxed each glass's atoms and volume at 0 K. Springs kept the hot anions from pairing. So fast a quench leaves more disorder than a real glass has, and the composition may really crystallise or unmix.", "cell": "Number 1 of 6. One cell's values scatter about the glass's.", "atoms_in_the_cell": {"Al": 11, "Ca": 5, "N": 23, "O": 39, "Si": 26}, "structure": {"method": "A learned potential's quench, last relaxed in r²SCAN+rVV10 by our DFT code.", "cubic_cell_side_angstrom": 10.756, "positions_angstrom": {"Al": [[3.82, 7.98, 10.66], [5.56, 8.19, 7.25], [10.0, 6.71, 6.31], [7.04, 7.08, 1.74], [7.51, 5.69, 7.84], [0.06, 8.69, 9.94], [6.73, 2.52, 7.6], [0.51, 3.66, 0.12], [0.24, 6.49, 1.16], [9.3, 5.91, 3.82], [9.67, 6.15, 9.45]], "Ca": [[3.68, 2.19, 9.74], [4.69, 5.75, 3.56], [8.21, 9.2, 8.09], [4.21, 2.13, 4.08], [10.01, 3.73, 6.62]], "N": [[4.84, 0.28, 0.02], [3.45, 6.18, 10.32], [9.44, 10.02, 6.13], [9.39, 5.73, 7.68], [1.28, 10.63, 5.65], [0.6, 9.68, 8.35], [2.79, 8.79, 6.86], [4.26, 0.19, 5.62], [8.28, 0.46, 1.49], [8.41, 4.33, 4.67], [9.9, 5.05, 0.23], [0.41, 0.35, 1.76], [3.86, 8.88, 1.56], [1.78, 2.76, 1.32], [7.91, 10.46, 4.31], [8.62, 7.48, 4.91], [5.63, 10.72, 2.98], [5.49, 9.93, 8.01], [9.81, 1.78, 4.78], [6.88, 4.18, 6.97], [0.38, 8.32, 0.97], [6.05, 8.77, 5.52], [8.33, 5.93, 2.27]], "O": [[5.54, 3.78, 4.51], [5.62, 6.17, 1.17], [7.48, 2.07, 3.46], [5.4, 8.37, 10.05], [2.11, 4.5, 3.62], [9.29, 7.89, 9.53], [0.28, 8.06, 6.18], [2.68, 8.87, 9.68], [7.49, 3.69, 0.88], [1.11, 2.57, 6.32], [7.26, 10.19, 9.86], [6.27, 7.63, 3.24], [3.91, 4.41, 1.74], [7.05, 7.37, 7.64], [5.04, 1.91, 7.69], [1.66, 4.13, 9.53], [3.07, 0.35, 8.14], [5.21, 4.0, 10.31], [1.48, 5.23, 1.14], [4.48, 6.84, 7.1], [1.62, 9.29, 3.19], [3.69, 9.09, 4.25], [0.07, 5.57, 5.17], [2.1, 6.15, 7.84], [3.26, 0.74, 2.21], [9.66, 10.27, 10.51], [7.19, 2.57, 9.27], [10.21, 2.2, 10.69], [0.72, 6.67, 9.82], [9.57, 3.47, 2.44], [7.7, 8.55, 1.12], [9.92, 9.17, 3.31], [7.42, 5.29, 9.57], [1.72, 1.73, 3.84], [2.5, 6.46, 5.32], [7.74, 1.4, 6.64], [6.35, 6.04, 5.16], [0.18, 6.37, 3.03], [2.66, 6.87, 3.01]], "Si": [[6.89, 3.87, 10.15], [5.26, 9.87, 4.53], [8.15, 9.87, 0.42], [9.86, 0.88, 0.76], [0.27, 9.6, 6.67], [0.79, 1.52, 5.19], [2.93, 7.02, 6.78], [6.79, 4.44, 5.32], [4.45, 10.5, 1.56], [2.3, 9.62, 8.34], [9.03, 9.16, 4.62], [2.3, 4.2, 2.02], [6.87, 7.5, 4.75], [2.93, 8.44, 2.85], [8.65, 0.69, 5.53], [4.56, 5.25, 0.42], [0.33, 9.41, 2.21], [7.34, 0.52, 2.92], [2.04, 5.74, 9.42], [4.56, 0.41, 7.34], [8.76, 4.57, 1.4], [1.44, 5.97, 4.12], [8.84, 2.93, 3.81], [1.71, 1.34, 2.22], [5.62, 9.94, 9.74], [2.82, 9.9, 5.56]]}}, "density": {"method": "The volume that VASP's r²SCAN+rVV10 gave after the learned potential's quench.", "known_error": "It was 4% from the measured density (root mean square) in 45 oxide glasses and dense films.", "g_per_cm3": 2.9}, "thermal_conductivity": {"method": "Calculated by the harmonic theory of Allen and Feldman, in r²SCAN+rVV10 without spin, by our plane-wave PAW DFT code. That relaxed the cell's atoms again at its volume, to 0.003 eV/Å, and found its force constants by perturbation theory, at 500 eV and Γ. They were interpolated to 4×4×4 wavevectors, with the long-ranged forces of the Born charges. A mode's diffusivity sums its couplings to the others by the heat flux, and we gave that sum's delta function a Gaussian's standard deviation of 1.5 meV, which is four spacings of the lower half of the modes. The modes have Bose–Einstein statistics, and the structure is frozen at every temperature. Anharmonicity, the long free paths of sound waves, any electrons' heat and a film's interfaces are left out.", "known_error": "It usually reads low, and it failed its check on films. For about 55 bulk oxide glasses at room temperature, it gave a median 0.8 of the measured value, and 0.65 to 1.1 for eight in ten. About a quarter of those were measured as diffusivities, which we multiplied by our own heat capacities. For 19 oxide and nitride films the median was 0.8 too, but that range was 0.5 to 1.6, and it predicted the changes between one laboratory's films no better than assuming none. In–Zn and In–Ga–Zn oxides read 0.45 to 0.75, and no oxide of Hf or Zr could be checked. Other temperatures are nearly unchecked, and the cold values can be much lower still, as Si₃N₄'s was at 100 K.", "at_300_k_w_per_m_k": 1.14, "along_x_y_and_z_at_300_k_w_per_m_k": [1.19, 1.08, 1.16], "by_temperature_w_per_m_k": {"100 K": 0.478, "150 K": 0.727, "200 K": 0.91, "250 K": 1.04, "300 K": 1.14, "400 K": 1.27, "500 K": 1.35, "600 K": 1.41}}, "dielectric_response": {"method": "Perturbation theory in r²SCAN+rVV10 by our DFT code, on a shifted 2×2×2 mesh, with the ions' part from the harmonic modes at Γ. One soft mode can dominate that part in a cell.", "known_error": "These weren't themselves checked against measurements. In 356 oxide cells both constants were a median 2% above those of a method in VASP, whose static constant erred by about 25% against measured oxides. That one was 1.6 to 1.8 times too high for five of nine films with much La or Zr, and only 0.4 to 0.6 of the four highest measured constants, those of Nb₂O₅, SrTa₂O₆, LaLuO₃ and a bismuth borate.", "electronic_dielectric_constant": 3.11, "static_dielectric_constant": 8.87, "mean_born_charges_e": {"Al": 2.74, "Ca": 2.46, "N": -2.21, "O": -1.89, "Si": 3.16}}, "run_times": ["r²SCAN+rVV10 relaxation, perturbation theory with a field and Allen–Feldman sums in our DFT code (104 atoms): 387 s on 16 vCPUs (AMD EPYC)."]}